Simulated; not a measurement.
{"formula": "NbRhSi", "space_group": "Pnma", "property": "phonon spectrum", "method": {"name": "harmonic phonons by finite displacements in r²SCAN", "program": "The DFT code for the forces and phonopy 4.13 for the interpolation, with our own scripts for the force constants and sums", "known_error": "In our tests on crystals that r²SCAN makes metals without moments, the entropy at 298 K was typically 2% from the measured one and at worst 13% too low (13 crystals), the highest optical frequency at Γ, without any longitudinal shift, typically 4% and at worst 14% (14), and the zone's boundary wasn't tested."}, "notes": ["The force constants are from frozen waves at 9 distinct wavevectors, on a superlattice that is at least 14 Å across.", "The electrons are smeared by 0.15 eV, which weakens any anomaly that comes from the Fermi surface.", "The sums over the modes are given whether or not the crystal survives to each temperature, and leave out anharmonicity, thermal expansion and the electrons' part.", "The k-points can move a metal's low modes far: in our tests a denser mesh raised one by half in one metal, and made a large imaginary one real in another.", "An instability that the Fermi surface causes between the calculated wavevectors could be missed, as could a weak one to a uniform strain.", "The Debye temperature is that of a Debye spectrum with the same mean frequency, and can lie far from the usual one, which rests on the sound waves.", "The dispersion's lines are in the reciprocal axes of the conventional cell, and run from Γ up to the wave that doubles the primitive cell. A point with * is interpolated, which is least sure for the lowest branches, and can make a real mode imaginary.", "Wavevectors q are in the reciprocal axes of the conventional cell."], "caution": "Some of these results are doubtful; see the notes after them.", "structure": {"cell": {"a": 6.413, "b": 3.747, "c": 7.306}, "sites": [["Nb", "4c", 0.025, 0.25, 0.1736], ["Rh", "4c", 0.1444, 0.25, 0.563], ["Si", "4c", 0.2693, 0.25, 0.8758]], "relaxed_in": "r²SCAN", "starting_structure": "a measured one from the Crystallography Open Database"}, "values": {"has_imaginary_modes": false, "highest_frequency_cm-1": 417, "optical_frequencies_at_gamma_cm-1": [121, 136, 145, 150, 155, 162, 167, 168, 172, 180, 185, 189, 191, 193, 198, 199, 210, 213, 218, 221, 222, 356, 364, 365, 376, 382, 383, 390, 391, 398, 399, 405, 413], "frequencies_at_zone_boundary_cm-1": {"q = (0, 0, 1/2)": [83, 83, 86, 86, 143, 143, 156, 156, 158, 158, 170, 170, 171, 171, 187, 187, 197, 197, 202, 202, 217, 217, 230, 230, 359, 359, 367, 367, 386, 386, 392, 392, 400, 400, 405, 405], "q = (1/2, 0, 0)": [95, 95, 97, 97, 148, 148, 151, 151, 160, 160, 160, 160, 169, 169, 188, 188, 193, 193, 199, 199, 217, 217, 226, 226, 360, 360, 366, 366, 386, 386, 397, 397, 399, 399, 404, 404], "q = (1/2, 0, 1/2)": [108, 108, 113, 113, 127, 127, 142, 142, 170, 170, 180, 180, 180, 180, 184, 184, 188, 188, 198, 198, 212, 212, 222, 222, 360, 360, 368, 368, 391, 391, 396, 396, 398, 398, 398, 398], "q = (0, 1/2, 1/2)": [114, 114, 145, 145, 148, 148, 160, 160, 161, 161, 171, 171, 177, 177, 183, 183, 184, 184, 198, 198, 207, 207, 230, 230, 347, 347, 364, 364, 392, 392, 393, 393, 411, 411, 415, 415], "q = (0, 1/2, 0)": [116, 116, 140, 140, 146, 146, 150, 150, 168, 168, 170, 170, 174, 174, 184, 184, 192, 192, 195, 195, 214, 214, 225, 225, 346, 346, 364, 364, 392, 392, 395, 395, 409, 409, 415, 415], "q = (1/2, 1/2, 0)": [126, 126, 126, 126, 153, 153, 153, 153, 164, 164, 164, 164, 174, 174, 174, 174, 194, 194, 194, 194, 222, 222, 222, 222, 357, 357, 357, 357, 393, 393, 393, 393, 413, 413, 413, 413], "q = (1/2, 1/2, 1/2)": [126, 126, 126, 126, 151, 151, 151, 151, 161, 161, 161, 161, 187, 187, 187, 187, 192, 192, 192, 192, 220, 220, 220, 220, 356, 356, 356, 356, 393, 393, 393, 393, 416, 416, 416, 416]}, "dispersion_cm-1": {"(ζ, 0, 0)": {"ζ = 0": [0, 0, 0, 121, 136, 145, 150, 155, 162, 167, 168, 172, 180, 185, 189, 191, 193, 198, 199, 210, 213, 218, 221, 222, 356, 364, 365, 376, 382, 383, 390, 391, 398, 399, 405, 413], "ζ = 1/4*": [50, 55, 84, 117, 129, 143, 144, 156, 162, 165, 168, 171, 171, 187, 189, 190, 190, 192, 200, 211, 211, 219, 222, 224, 358, 363, 364, 372, 384, 389, 391, 392, 398, 398, 403, 412], "ζ = 1/2": [95, 95, 97, 97, 148, 148, 151, 151, 160, 160, 160, 160, 169, 169, 188, 188, 193, 193, 199, 199, 217, 217, 226, 226, 360, 360, 366, 366, 386, 386, 397, 397, 399, 399, 404, 404]}, "(0, ζ, 0)": {"ζ = 0": [0, 0, 0, 121, 136, 145, 150, 155, 162, 167, 168, 172, 180, 185, 189, 191, 193, 198, 199, 210, 213, 218, 221, 222, 356, 364, 365, 376, 382, 383, 390, 391, 398, 399, 405, 413], "ζ = 1/4*": [80, 93, 126, 139, 144, 144, 147, 148, 152, 153, 171, 172, 180, 186, 186, 188, 192, 197, 199, 200, 209, 211, 221, 224, 351, 357, 365, 369, 385, 389, 391, 400, 405, 406, 407, 407], "ζ = 1/2": [116, 116, 140, 140, 146, 146, 150, 150, 168, 168, 170, 170, 174, 174, 184, 184, 192, 192, 195, 195, 214, 214, 225, 225, 346, 346, 364, 364, 392, 392, 395, 395, 409, 409, 415, 415]}, "(0, 0, ζ)": {"ζ = 0": [0, 0, 0, 121, 136, 145, 150, 155, 162, 167, 168, 172, 180, 185, 189, 191, 193, 198, 199, 210, 213, 218, 221, 222, 356, 364, 365, 376, 382, 383, 390, 391, 398, 399, 405, 413], "ζ = 1/4*": [43, 44, 79, 112, 121, 149, 154, 156, 165, 165, 169, 170, 177, 185, 185, 188, 193, 196, 200, 204, 216, 218, 225, 227, 357, 363, 365, 372, 383, 386, 390, 393, 395, 402, 405, 409], "ζ = 1/2": [83, 83, 86, 86, 143, 143, 156, 156, 158, 158, 170, 170, 171, 171, 187, 187, 197, 197, 202, 202, 217, 217, 230, 230, 359, 359, 367, 367, 386, 386, 392, 392, 400, 400, 405, 405]}}, "density_of_states": {"bin_width_cm-1": 25, "percent_of_modes": [0, 0, 1, 2, 6, 10, 15, 19, 12, 2, 0, 0, 0, 1, 10, 12, 10]}, "mean_frequency_cm-1": 242, "mean_frequency_by_element_cm-1": {"Nb": 180, "Rh": 186, "Si": 359}, "debye_temperature_of_the_mean_frequency_K": 464, "widest_gap_cm-1": 116, "branch_groups": [{"branches": 24, "range_cm-1": [0, 230], "kinetic_energy_percent": {"Nb": 47, "Rh": 47}}, {"branches": 4, "range_cm-1": [346, 376], "kinetic_energy_percent": {"Si": 88}}, {"branches": 8, "range_cm-1": [382, 417], "kinetic_energy_percent": {"Si": 89}}], "zero_point_energy_meV_per_atom": 45.0, "vibrational_free_energy_meV_per_atom": {"50 K": 45, "100 K": 43, "200 K": 31, "298 K": 9, "600 K": -97, "1000 K": -297}, "vibrational_entropy_J_per_K_mol_atoms": {"50 K": 1.2, "100 K": 6.2, "200 K": 16.9, "298 K": 25.2, "600 K": 41.4, "1000 K": 53.9}, "isochoric_heat_capacity_J_per_K_mol_atoms": {"50 K": 3.6, "100 K": 11.3, "200 K": 19.2, "298 K": 22.0, "600 K": 24.1, "1000 K": 24.6}, "isochoric_specific_heat_at_298_K_J_per_g_K": 0.294, "mean_on_site_force_constant_N_per_m": {"Nb": 196, "Rh": 236, "Si": 224}, "rms_displacement_along_one_axis_at_298_K_Å": {"Nb": 0.058, "Rh": 0.055, "Si": 0.061}, "rms_displacement_along_one_axis_at_0_K_Å": {"Nb": 0.033, "Rh": 0.031, "Si": 0.043}, "rms_displacement_by_axis_at_298_K_Å": {"Nb": {"a": 0.055, "b": 0.064, "c": 0.056}, "Rh": {"a": 0.054, "b": 0.055, "c": 0.056}, "Si": {"a": 0.062, "b": 0.059, "c": 0.063}}}, "ground_state": {"method": "r²SCAN", "program": "dft", "energy_above_hull_meV_per_atom": 0, "magnetic_order": "none"}, "notes_on_the_results": {"notes": ["The zone's boundary is listed only where a wave doubles the cell. The softest mode there has 53% of its kinetic energy on Rh, 36% on Nb and 12% on Si, and moves the atoms mostly along b.", "It's calculated as a metal, without LO–TO splitting, so if the real crystal has a gap, the top of each band of modes may be too low."]}, "run_times": {"this_property": ["r²SCAN single point (12 atoms, 512 k-points): 40 s on 4 vCPUs (Intel Xeon).", "r²SCAN single point, 68 runs: from 23 s (12 atoms, 512 k-points) to 9.3 min (48 atoms, 128 k-points) on 16 vCPUs, summing to 2.2 h.", "phonopy, phonon spectrum and thermal properties from given force constants (12 atoms): 1 s on 4 vCPUs (AMD EPYC).", "phonopy, phonon density of states from given force constants (12 atoms): 1 s on 4 vCPUs (AMD EPYC).", "phonopy, phonon dispersion from given force constants (12 atoms): 1 s on 4 vCPUs (AMD EPYC).", "Together these used 34 vCPU-hours."]}}